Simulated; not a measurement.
{"formula": "TlLaSe2", "space_group": "R-3m", "property": "refractive index and optical absorption", "method": {"name": "r²SCAN+rVV10 by independent particles, moved to HSE06's gap, without excitons, local fields, phonons or spin–orbit coupling", "program": "dft", "known_error": "In our tests on 54 crystals with direct gaps over 1.2 eV, it missed the refractive index measured below the gap by 3% on average, while Abbe numbers were about a quarter too high, and absorption near the edge was often only half the measured."}, "notes": ["If p, d or f levels of Tl form a band edge, spin–orbit coupling mixes them, which can shrink the spread between polarisations. r²SCAN+rVV10 misplaces the f levels of La, so the transitions from or to them are unreliable.", "The onsets share the error of HSE06's gap. In our tests on 150 semiconductors to which it gave 1 to 4 eV, HSE06 missed the measured gap by 0.3 eV on average, and was up to about 1 eV too narrow in ionic ones.", "Coordinates of k are in the reciprocal axes of the conventional cell.", "The remaining notes are on the crystal's structure and ground state.", "The gap in r²SCAN+rVV10 is typically 20 to 30% too narrow, by our tests."], "caution": "Some of these results are doubtful; see the notes after them.", "values": {"refractive_index_at_long_wavelengths": 2.69, "electronic_permittivity": 7.25, "refractive_index_at_589_nm": 2.96, "refractive_index_at_589_nm_by_polarisation": {"across c": 2.96, "along c": 2.97}, "birefringence_at_long_wavelengths": 0.007, "birefringence_at_589_nm": 0.009, "abbe_number": null, "onset_of_direct_absorption_at_1_per_μm_eV": 2.76, "onset_above_band_gap_eV": 0.68, "onset_of_direct_absorption_at_10_per_μm_eV": 3.4, "direct_absorption_at_589_nm_per_μm": 0, "efficiency_of_an_ideal_solar_cell_0.5_μm_thick_by_direct_absorption_percent": 5.5}, "structure": {"cell": {"a": 4.387, "c": 22.811}, "sites": [["Tl", "3a", 0, 0, 0], ["La", "3b", 0, 0, 0.5], ["Se", "6c", 0, 0, 0.2383]], "relaxed_in": "r²SCAN+rVV10", "starting_structure": "a calculated one, made by putting other elements into a structure from the Materials Project or the Crystallography Open Database and relaxing it with the learned potential PET-OMat"}, "ground_state": {"method": "r²SCAN+rVV10", "program": "dft", "energy_above_hull_meV_per_atom": 0, "magnetic_order": "none"}, "notes_on_the_results": {"notes": ["Every transition is moved up by 0.16 eV, which makes the least direct gap 2.67 eV, as in HSE06. The band gap in HSE06 is 2.08 eV, and without phonons nothing is absorbed between the two.", "The transition across r²SCAN+rVV10's least direct gap, at the zone-boundary point k = (0, 0, 1.5), is allowed: its Kane energy 2|p|²/m is 1.13 eV, as a mean over polarisations (0.00 across c and 3.4 along c).", "Some polarisation reaches 1 per μm at 2.71 eV, and at 2.94 eV all of them do, a spread of 0.23 eV. By axis, it is first reached at 2.94 eV across c and 2.71 eV along c.", "Up to 10 eV, the mean ε₂, smoothed by 0.1 eV, has peaks of 13 at 3.7 eV, 14 at 4.9 eV and 2.7 at 8.8 eV.", "The mean index rises by 0.2658 from 656 to 486 nm, for an Abbe number of 7.4, which doesn't count, since the crystal absorbs at or near those wavelengths.", "Sunlight (AM1.5G) offers 12.9 mA/cm² above the band gap of 2.08 eV, of which a film 500 nm thick on a mirror, with no reflection at its front, absorbs 3.4 by direct transitions. With only the radiative loss of a perfect absorber with that gap, a film's efficiency would be 5.5%. With so indirect a gap a real film also absorbs with a phonon's help, as silicon does, and could be far more efficient.", "Spin–orbit coupling, which is left out, narrows the least direct gap by 0.17 eV, and may move the onsets by as much."]}, "run_times": {"this_property": ["HSE06 single point with band energies (4 atoms, 81 k-points, bands at 4 k-points): 12 s on 16 vCPUs (Intel Xeon).", "r²SCAN+rVV10 single point with independent-particle optics, 2 runs (4 atoms, 196 k-points): 7 s (1 k-point for the optics, 22 empty bands) and 7.6 min (35 empty bands, k·p interpolation between the k-points) on 4 vCPUs.", "Together these used 34 vCPU-minutes."]}}